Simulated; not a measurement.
{"formula": "Mn3Al10", "space_group": "P6_3/mmc", "property": "orbital make-up of the electronic states", "method": {"name": "r²SCAN, with Löwdin's projections of the states", "program": "our DFT code", "known_error": "In our tests on 61 crystals, our DFT code and VASP agreed within 0.05 eV on a centre and 1 point on a share nine times in ten, but another choice of orbitals often changes a share by 10 to 60% of itself, and typically moves a centre by 0.1 eV, or by 0.3 for an early metal's d and 0.7 for a metal's p."}, "notes": ["Our DFT code projects the states on free atoms' orbitals, made orthogonal by Löwdin's method, and our own script averages over energy, so counts and shares are approximate.", "A shell's centre is the mean energy of the middle 80% of its filled states, over all its element's atoms, and its marks are the means around their 10% and 90% points. Its count includes its share of the bonds, so a formally empty shell has one too.", "Energies are from the Fermi level, and states are counted down to −12 eV, or −17 for Al 3p. A shell may have gaps between its marks, so its centre is a mean and needn't be a level. Weight in a distant band can pull a mark far out, and the centre too.", "Densities of states are of both spins, and are converged to about 5%, except beside narrow peaks and in dips. Those at the Fermi level are averaged over about 0.1 eV, so beside a steep edge they take in its tail.", "The rest of the states lies in shells that aren't named, such as most elements' outer s, or in no orbital, as between the atoms. Most metals' empty p shells aren't projected on, so their neighbours' counts and shares take in part of that weight.", "The remaining notes are on the crystal's structure and ground state.", "r²SCAN can give a metal moments that are too large, or that the real one lacks, and can choose the wrong order."], "structure": {"cell": {"a": 7.517, "c": 7.863}, "sites": [["Mn", "6h", 0.1173, 0.2346, 0.25], ["Al", "2a", 0, 0, 0], ["Al", "6h", 0.4574, 0.9148, 0.25], ["Al", "12k", 0.2041, 0.4082, 0.5632]], "relaxed_in": "r²SCAN", "starting_structure": "a calculated one from the Materials Project"}, "values": {"filled_shells": {"Mn 3d": {"electrons_per_atom": 6.0, "centre_eV": -2.18, "lower_mark_eV": -4.2, "upper_mark_eV": -0.7}, "Al 3p": {"electrons_per_atom": 2.2, "centre_eV": -4.18, "lower_mark_eV": -8.5, "upper_mark_eV": -1.0}}, "states_at_the_fermi_level_per_eV_per_atom": 0.33, "mean_states_per_eV_per_atom_in_ranges_from_the_fermi_level": {"−1.5 to 0 eV": 0.52, "−0.3 to 0 eV": 0.28, "0 to 0.3 eV": 0.42, "0 to 1.5 eV": 0.45}, "shares_at_the_fermi_level_percent": {"Mn 3d": 44, "Al 3p": 42, "the rest": 14}, "states_at_the_fermi_level_per_eV_per_atom_of_its_element": {"Mn 3d": 0.63, "Al 3p": 0.18}}, "ground_state": {"method": "r²SCAN", "program": "our DFT code", "energy_above_hull_meV_per_atom": 0, "magnetic_order": "antiferromagnetic"}, "notes_on_the_results": {"notes": ["Within 1.5 eV of the Fermi level the density of states, per eV and atom and averaged over about 0.1 eV, is highest (0.79) at −1.05 eV. Within 1.5 eV of the Fermi level it is lowest (0.23) at +0.75 eV."]}, "run_times": {"this_property": ["Our DFT code, r²SCAN single point with density of states (26 atoms, 180 k-points, 900-point k-mesh for the density of states, spin-polarised): 50 s on 16 vCPUs (AMD EPYC)."]}}